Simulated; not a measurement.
{"formula": "Pd6AlSn2", "space_group": "P-62m", "property": "relaxed structure and formation energy", "method": {"name": "r²SCAN", "program": "dft", "known_error": "On alloys and other crystals with few anions or none in our tests, it missed measured formation enthalpies by 0.05 eV per atom and volumes by 1.5% on average. Its competing phases and elements may have used any of our builds. Put on one zero, their energies agreed within 0.13 meV per atom in nine of ten, but about one magnetic run in fifty ended in another state."}, "notes": ["A learned potential took the relaxation's first steps, and DFT finished it. No distortion of lower symmetry was looked for, except any that an order of spins or orbitals brings, so the crystal may be unstable against one.", "The values with spin–orbit coupling rest on a further run, with no atom moved. All the others leave it out.", "The hull is built from a list of measured and predicted phases of these elements, in the same method. Most of those were relaxed by a learned potential and then loosely by DFT, which in a few left the potential's cell as it was.", "In our tests the cohesive energies of 22 transition metals missed by 0.4 eV per atom on average, and a compound carries its elements' errors in proportion.", "The states at the Fermi level are averaged over about 0.1 eV.", "A label such as Pd1 counts that element's sites, in the structure's order.", "The formation energy is relative to fcc Pd (ferromagnetic in r²SCAN, unlike the real metal; the moments lower that metal by about 10 meV per Pd atom), fcc Al and grey Sn.", "Our list of phases has no other structure of this formula, so none was compared.", "r²SCAN puts grey tin, the reference for Sn, about 0.1 eV per atom too far below white tin, the metal (against the real difference in Mehl et al., arXiv:2010.07168). So a metal's formation energy can be about 0.1 eV too high for each Sn atom, as our fit to measured intermetallics also finds, with a wide scatter. That changes its energy above the hull only where elemental Sn is a competing phase."], "values": {"formation_energy_eV_per_atom": -0.624, "energy_above_hull_meV_per_atom": 4, "cohesive_energy_eV_per_atom": 4.48, "band_gap_eV": 0.0, "states_at_fermi_level_per_eV_per_atom": 0.33, "unenhanced_sommerfeld_coefficient_mJ_per_K2_per_mol_of_atoms": 0.78, "density_g_per_cm3": 10.25, "volume_Å3_per_atom": 16.25, "magnetic_order": "none", "formation_energy_with_spin_orbit_eV_per_atom": -0.617, "band_gap_with_spin_orbit_eV": 0.0, "states_at_fermi_level_with_spin_orbit_per_eV_per_atom": 0.33, "dimensions_of_bonding": 3, "is_polar": false, "nearest_neighbours_Å": {"Pd–Al": 2.48, "Pd–Sn": 2.66}, "neighbours": {"Pd1": "1 Al at 2.68 Å, 4 Sn at 2.79 Å and 6 Pd (4 at 2.91 and 2 at 3.08 Å)", "Pd2": "2 Al at 2.48 Å, 2 Sn at 2.66 Å and 8 Pd (4 at 2.91, 2 at 3.08 and 2 at 3.15 Å)", "Al": "9 Pd (6 at 2.48 and 3 at 2.68 Å) [tricapped trigonal prism]", "Sn": "9 Pd (3 at 2.66 and 6 at 2.79 Å)"}, "shortest_distances_of_other_pairs_Å": {"Al–Al": 3.38, "Sn–Sn": 3.38}, "lowest_mixture_of_other_formulas": [{"formula": "Pd2Sn", "space_group": "Pnma", "share_of_atoms": 0.667, "formation_energy_eV_per_atom": -0.528, "structure_is_from": "the Materials Project"}, {"formula": "Pd2Al", "space_group": "Pnma", "share_of_atoms": 0.333, "formation_energy_eV_per_atom": -0.828, "structure_is_from": "the Materials Project"}], "energy_above_that_mixture_meV_per_atom": 4}, "structure": {"cell": {"a": 7.068, "c": 3.38}, "sites": [["Pd", "3f", 0.3785, 0, 0], ["Pd", "3g", 0.7424, 0, 0.5], ["Al", "1a", 0, 0, 0], ["Sn", "2d", "1/3", "2/3", 0.5]], "relaxed_in": "r²SCAN", "before_relaxation": {"source": "a calculated one from the Alexandria database", "space_group": "P-62m", "cell": {"a": 7.162, "c": 3.375}, "sites": [["Pd", "3f", 0.3777, 0, 0], ["Pd", "3g", 0.7401, 0, 0.5], ["Al", "1a", 0, 0, 0], ["Sn", "2d", "1/3", "2/3", 0.5]]}}, "notes_on_the_results": {"notes": ["The relaxed crystal is itself among the listed phases, one from Alexandria.", "No lower state came from starting with parallel spins."]}, "run_times": {"relaxation_and_ground_state": ["The learned potential PET-MAD, first guess at the structure, which DFT may not use (9 atoms): 17 s on 4 vCPUs (AMD EPYC).", "r²SCAN single point, 5 runs (9 atoms): from 11 s (275 k-points, light settings) to 21 s (735 k-points) on 4 vCPUs (AMD EPYC), summing to 81 s.", "r²SCAN relaxation (9 atoms, 297 k-points, 5 steps): 26 s on 4 vCPUs (AMD EPYC).", "r²SCAN relaxation (9 atoms, 735 k-points, 5 steps): 13 s on 16 vCPUs (AMD EPYC).", "r²SCAN single point with band energies (9 atoms, 432 k-points, bands at 158 k-points): 14 s on 16 vCPUs (AMD EPYC).", "r²SCAN single point with density of states (9 atoms, 144 k-points, 1,152-point k-mesh for the density of states): 21 s on 4 vCPUs (AMD EPYC).", "r²SCAN+SOC single point with density of states (9 atoms, 144 k-points, 1,152-point k-mesh for the density of states): 21 s on 16 vCPUs (AMD EPYC).", "Together these used 22 vCPU-minutes."]}}